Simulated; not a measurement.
{"formula": "MgRuO4", "space_group": "P2_1/c", "property": "lattice thermal conductivity", "of": {"temperature_K": 600}, "method": {"name": "the phonons' Boltzmann equation with three-phonon, four-phonon and isotope scattering but none by electrons or spins, and wave-like tunnelling between branches, on forces from r²SCAN", "program": "The DFT code, phono3py 4.13 and FourPhonon 1.3, with our own scripts for the force constants", "known_error": "In our test on six metals, against the lattice's part in published calculations that have the electrons' scattering, three came within 15% and three were about 2 to 4 times too high, and four carbides and nitrides that we checked for their high values were 4 to 9 times too high."}, "notes": ["The crystal is taken as perfectly ordered, and any mixing of its elements on one kind of site, as in a solid solution, would usually lower the conductivity, and greatly if their masses differ widely.", "The conductivity is a mean over directions, for the perfect lattice as it is at 0 K, whether or not that survives to this temperature.", "The force constants were fitted to the forces in 58 randomly displaced supercells, without the long-range forces of Born charges, which need a gap.", "The forces are those of the antiferromagnetic state that was calculated, at 0 K. Heat that the spins carry is left out, and so is their scattering of phonons. That scattering would lower the lattice's part, above all where the spins are disordered.", "In r²SCAN the crystal has no gap, or one of under 0.1 eV. Heat that electrons carry, which is most of a good metal's, is left out, and so is their scattering of phonons. In our test, InAs, InSb and black phosphorus, whose calculated gaps are under 0.1 eV, came within 13% of their measured conductivities. Cu, TiC and θ-TaN came within 15% of the lattice's part in published calculations that have that scattering, but W was 4 times as high. Al was about 2 to 3.5 times as high as published even without it. TiN, HfN, TaC and NbC, which were checked for their high values, were 4 to 9 times as high as published lattice parts.", "The strongest bonds set the cubic forces' share, which says little of a loosely held atom.", "The carriers' medians are weighted by the heat that each mode carries, and that of the free path needn't be the product of the other two. These medians follow whichever modes still carry the heat, so more scattering can raise them.", "Branches are counted from the lowest at each wavevector.", "The phonons' mesh has 729 wavevectors, and a listed mode's share of the heat is that of all its equivalent wavevectors together. The modes nearest Γ also stand for the longer waves that the mesh misses, so their shares, and those of the lowest frequencies, depend on the mesh.", "Tunnelling between branches is in the conductivity, and is left out of the shares of the heat and of the medians.", "An element's sites are numbered in the order in which the structure lists them.", "The heat capacity and the diffusivity too are the vibrations' alone.", "The supercells' electrons are smeared by 0.2 eV, which weakens any anomaly that comes from the Fermi surface.", "Wavevectors q are in the reciprocal axes of the conventional cell.", "The remaining notes are on the crystal's structure and ground state.", "Without a U, r²SCAN can turn an insulating oxide or halide with moments into a metal.", "r²SCAN can give a metal moments that are too large, or that the real one lacks, and can choose the wrong order."], "caution": "Some of these results are doubtful; see the notes after them.", "structure": {"cell": {"a": 5.537, "b": 4.589, "c": 5.499, "beta": 113.35}, "sites": [["Mg", "2a", 0, 0, 0], ["Ru", "2d", 0.5, 0, 0.5], ["O", "4e", 0.1834, 0.1909, 0.369], ["O", "4e", 0.3542, 0.7242, 0.6712]], "relaxed_in": "r²SCAN", "starting_structure": "a calculated one from the Alexandria database"}, "values": {"conductivity_W_per_m_K": 4.2, "conductivity_by_axis_W_per_m_K": {"a": 3.3, "b": 4.3, "c": 5.5}, "principal_conductivities_W_per_m_K": [3.0, 4.3, 5.5], "isotopically_pure_conductivity_W_per_m_K": 4.3, "conductivity_in_100_nm_grains_W_per_m_K": 3.7, "conductivity_by_axis_within_one_100_nm_grain_W_per_m_K": {"a": 2.8, "b": 3.8, "c": 4.8}, "frequency_below_which_heat_is_carried_in_100_nm_grains_cm-1": {"50%": 105, "90%": 275}, "percent_of_heat_by_the_lowest_three_branches_in_100_nm_grains": 65, "lattice_thermal_diffusivity_mm2_per_s": 1.2, "isochoric_heat_capacity_MJ_per_m3_K": 3.56, "heat_carriers": {"median_free_path_nm": 6.5, "median_speed_km_per_s": 3.9, "median_lifetime_ps": 1.6, "percent_of_heat_capacity_that_carries_half_the_heat": 1.5}, "frequency_below_which_heat_is_carried_cm-1": {"50%": 94, "90%": 258}, "percent_of_heat_by_frequency_cm-1": {"0 to 50": 19, "50 to 100": 34, "100 to 150": 18, "150 to 200": 12, "200 to 250": 7, "250 to 300": 4, "300 to 350": 2, "over 350": 5}, "percent_of_heat_by_branch": {"1": 29, "2": 23, "3": 17, "4": 5, "5": 4, "6": 3, "7 to 36": 18}, "modes_that_carry_the_most_heat": [{"branch": 3, "at": "q = (1/9, 0, 0)", "equivalent_wavevectors": 2, "frequency_cm-1": 54, "speed_km_per_s": 7.2, "lifetime_ps": 12, "percent_of_heat": 2.7}, {"branch": 1, "at": "q = (0, 1/9, 0)", "equivalent_wavevectors": 2, "frequency_cm-1": 32, "speed_km_per_s": 3.9, "lifetime_ps": 29, "percent_of_heat": 2.3}, {"branch": 1, "at": "q = (1/9, 0, −1/9)", "equivalent_wavevectors": 2, "frequency_cm-1": 35, "speed_km_per_s": 4.4, "lifetime_ps": 24, "percent_of_heat": 2.0}, {"branch": 3, "at": "q = (0, 0, 1/9)", "equivalent_wavevectors": 2, "frequency_cm-1": 57, "speed_km_per_s": 7.6, "lifetime_ps": 7.4, "percent_of_heat": 1.8}, {"branch": 2, "at": "q = (1/9, 1/9, −1/9)", "equivalent_wavevectors": 4, "frequency_cm-1": 47, "speed_km_per_s": 4.0, "lifetime_ps": 14, "percent_of_heat": 1.7}, {"branch": 1, "at": "q = (1/9, 1/9, 0)", "equivalent_wavevectors": 4, "frequency_cm-1": 37, "speed_km_per_s": 4.1, "lifetime_ps": 11, "percent_of_heat": 1.5}, {"branch": 1, "at": "q = (0, 0, 1/9)", "equivalent_wavevectors": 2, "frequency_cm-1": 30, "speed_km_per_s": 4.0, "lifetime_ps": 20, "percent_of_heat": 1.4}, {"branch": 3, "at": "q = (0, 1/9, 0)", "equivalent_wavevectors": 2, "frequency_cm-1": 47, "speed_km_per_s": 5.8, "lifetime_ps": 7.7, "percent_of_heat": 1.4}], "heat_capacity_weighted_anharmonic_linewidth_percent_of_frequency": 4.7, "cubic_forces_at_classical_thermal_displacements_percent_of_harmonic": 24, "four_phonon_percent_of_heat_carrying_phonons_scattering": 15, "tunnelling_percent_of_conductivity": 15}, "ground_state": {"method": "r²SCAN", "program": "dft", "energy_above_hull_meV_per_atom": 67, "magnetic_order": "antiferromagnetic"}, "notes_on_the_results": {"notes": ["The direction of the lowest principal value lies along the normal to b and c.", "The conductivity would be 17% higher without four-phonon scattering, and 3% lower in the relaxation-time approximation.", "Our own correction for the longest sound waves, which phono3py's mesh samples poorly, gives 10% of the conductivity.", "The grains' walls are taken to scatter every phonon. The conductivity in grains includes 0.62 W/(m K) of tunnelling, which was calculated again with the walls' scattering added to the modes' widths. The values by axis within one grain include tunnelling.", "Tunnelling isn't calculated again for the mean values without four-phonon scattering and with one isotope of each element, but is held at 0.62 W/(m K).", "By the fitted force constants, the lowest optical mode at Γ is 95 cm⁻¹, moving the atoms mostly along c, with 43% of its kinetic energy on Ru, 37% on O (33% on O1) and 20% on Mg; and the lowest mode of the waves that double the cell, at q = (1/2, 1/2, 1/2), is 57 cm⁻¹, with 86% of its kinetic energy on Ru. A mode can be low because its atoms are heavy, so these shares needn't show which atom is held most loosely. But a separate calculation by frozen waves gave 58 cm⁻¹ for the lowest optical mode at Γ and 29 cm⁻¹ for the lowest mode of the waves that double the cell. So at least one of the two calculations is off there, and the conductivity may be too.", "At 600 K its phonons are strongly damped. Heat then also shifts their frequencies, which is left out, and can change the value by a third or more.", "A separate calculation of its harmonic spectrum, by frozen waves, found no imaginary mode at its own wavevectors.", "The remaining notes are on the crystal's structure and ground state.", "The ground state leaves out spin–orbit coupling, which is strong on Ru, and can change or remove the moments, and with them the order and any gap."]}, "run_times": {"this_property": ["Drawing of randomly displaced supercells: 2 s on 4 vCPUs (AMD EPYC).", "r²SCAN single point, 62 runs (spin-polarised): from 75 s (96 atoms, 18 k-points) to 4.5 min (120 atoms, 36 k-points) on 16 vCPUs (AMD EPYC), summing to 2.3 h.", "phono3py and FourPhonon, phonon Boltzmann transport with three-phonon scattering and randomly sampled four-phonon processes, after a fit of force constants to given forces (12 atoms, 729 three-phonon q-points): 8.2 min on 16 vCPUs (AMD EPYC).", "Together these used 39 vCPU-hours."]}}